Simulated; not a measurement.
{"formula": "LaVO4", "space_group": "P2_1/c", "property": "relaxed structure and ground state", "method": {"name": "PBE+D3", "program": "dft", "in_general": "The crystal is relaxed with density functional theory in a plane-wave PAW code, using PBE+D3, with spin. That is PBE, a GGA functional, with the D3(BJ) correction for dispersion forces. DFT starts from a learned potential's guess (PET-MAD or PET-OMat) where that lies near the starting structure, and from the starting structure too where the guess goes far. A few collinear magnetic orders are tried wherever a moment survives, and the relaxation keeps the starting symmetry unless such an order lowers it. All this is at 0 K, for perfectly ordered crystals, without zero-point energy, spin–orbit coupling or a Hubbard U."}, "structure": {"cell": {"a": 6.716, "b": 7.285, "c": 8.392, "beta": 125.73}, "sites": [["La", "4e", 0.1748, 0.1562, 0.2772], ["V", "4e", 0.3151, 0.6646, 0.1997], ["O", "4e", 0.1132, 0.6545, 0.614], ["O", "4e", 0.181, 0.0021, 0.7552], ["O", "4e", 0.344, 0.6047, 0.0182], ["O", "4e", 0.3876, 0.2198, 0.1165]], "relaxed_in": "PBE+D3", "starting_structure": "a measured one from the Crystallography Open Database", "before_relaxation": {"space_group": "P2_1/c", "cell": {"a": 6.725, "b": 7.283, "c": 8.399, "beta": 125.8}, "sites": [["La", "4e", 0.1726, 0.1572, 0.2762], ["V", "4e", 0.3143, 0.6648, 0.1992], ["O", "4e", 0.1102, 0.6564, 0.6143], ["O", "4e", 0.1829, 0.0021, 0.7554], ["O", "4e", 0.3413, 0.605, 0.0171], ["O", "4e", 0.3902, 0.2205, 0.1179]]}}, "values": {"volume_Å3_per_atom": 13.89, "density_g_per_cm3": 5.06, "formation_energy_eV_per_atom": -3.039, "band_gap_eV": 3.5, "least_direct_gap_eV": 3.58, "magnetic_order": "none"}, "measured": ["Measured at an unlisted temperature: a = 6.725 Å, b = 7.283 Å, c = 8.399 Å and β = 125.80° (Journal of Applied Crystallography, 2010; COD 2300278). The relaxed volume is 0.1% smaller. In the measured cell, the relaxed fractional coordinates put every atom within 0.03 Å of its measured place."], "notes_on_the_results": {"notes": ["Relaxed LaVO₄: space group P2_1/c, 24 atoms in the primitive cell, 13.89 Å³ per atom, 5.06 g/cm³", "Neighbours: La has 9 O at 2.49 to 2.92 Å [1 more O at 3.35 Å]. V has 4 O at 1.70 to 1.73 Å [VO₄ tetrahedron, angles 101 to 116°]. O1 has 1 V at 1.72 Å and 3 La (1 at 2.55, 1 at 2.67 and 1 at 2.92 Å). O2 has 1 V at 1.73 Å and 2 La at 2.50 and 2.52 Å. O3 has 1 V at 1.70 Å and 2 La at 2.51 and 2.66 Å. O4 has 1 V at 1.71 Å and 2 La at 2.49 and 2.52 Å. The shortest La–V distance is 3.32 Å.", "Formation energy: −3.039 eV per atom, from double hcp La (space group P6_3/mmc), bcc V (space group Im-3m) and O₂ molecules.", "Magnetism: no moments survive from a start with parallel spins.", "Band gap (PBE+D3): 3.50 eV, indirect, from the zone-boundary point k = (0.5, 0, 0) to a point near k = (0.5, 0.38, 0). The least direct gap is 3.58 eV, at a point near k = (0.33, 0.11, 0.2). Here k is in the reciprocal axes of the conventional cell."]}, "run_times": {"this_calculation": ["The learned potential PET-OMat, first guess at the structure, which DFT may not use (24 atoms): 13 s on 4 vCPUs (AMD EPYC).", "PBE+D3 single point, 2 runs (24 atoms): 22 s (36 k-points, spin-polarised) and 23 s (120 k-points) on 4 vCPUs (AMD EPYC).", "PBE+D3 relaxation (24 atoms, 36 k-points, 6 steps): 8 s on 16 vCPUs (AMD EPYC).", "PBE+D3 single point with band energies, 2 runs (24 atoms, 36 k-points): 6 s (bands at 46 k-points) and 32 s (bands at 90 k-points) on 16 vCPUs (AMD EPYC).", "s-dftd3, D3 dispersion energies at several volumes (24 atoms): 1 s on 4 vCPUs (Intel Xeon).", "Together these used 16 vCPU-minutes."]}}